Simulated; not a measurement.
{"formula": "TiTe5", "space_group": "Cm", "property": "Bader charges", "method": {"name": "r²SCAN+rVV10, with Bader's analysis of the density", "program": "our DFT code", "known_error": "In our tests on over 100 crystals, our DFT code's and VASP's mean charges of an element differed by 0.01 e in the median, and by about 0.3 e at most, in perchlorates, where our DFT code's match a calculation with all the electrons."}, "notes": ["Sites are numbered by element in the order of the structure's list, and are given only where an element's atoms differ by 0.05 e or more.", "A Bader charge is not an oxidation state: in a salt it's usually smaller, and in an alloy it also counts how the atoms share the space.", "Our own script averages the atoms' charges, and gives any maximum of the density on a bond between two like atoms of a non-metal or metalloid to those atoms.", "The values leave out spin–orbit coupling.", "The remaining notes are on the crystal's structure and ground state.", "With spin–orbit coupling a gap in r²SCAN+rVV10 is usually too narrow, so it needn't be nearer the real one than the gap without."], "caution": "The crystal's structure or ground state is in some doubt; see the notes after the results.", "structure": {"cell": {"a": 13.755, "b": 3.887, "c": 8.716, "beta": 127.55}, "sites": [["Ti", "2a", 0, 0, 0], ["Te", "2a", 0.0513, 0, 0.729], ["Te", "2a", 0.3631, 0, 0.6899], ["Te", "2a", 0.5093, 0, 0.2519], ["Te", "2a", 0.6895, 0, 0.1889], ["Te", "2a", 0.7535, 0, 0.9081]], "relaxed_in": "r²SCAN+rVV10", "starting_structure": "a calculated one from the Alexandria database"}, "values": {"mean_charges_e": {"Ti": 1.46, "Te": -0.29}, "charges_of_unlike_sites_e": {"Te1": 0.04, "Te2": -0.49, "Te3": -0.49, "Te4": -0.3, "Te5": -0.22}, "mean_basin_volumes_Å3": {"Ti": 11.0, "Te": 34.8}}, "ground_state": {"method": "r²SCAN+rVV10", "program": "our DFT code", "energy_above_hull_meV_per_atom": 42, "magnetic_order": "none"}, "notes_on_the_results": {"notes": ["The remaining notes are on the crystal's structure and ground state.", "Another structure of this formula, one built by analogy with a form of HfTe₅, in space group Cmcm, lies 37 meV per atom below the crystal.", "In r²SCAN+rVV10, a gap as narrow as this crystal's is often half the real one, or less."]}, "run_times": {"this_property": ["Our DFT code, r²SCAN+rVV10 single point with Bader charges (6 atoms, 225 k-points): 39 s on 4 vCPUs (AMD EPYC)."]}}